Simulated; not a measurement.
{"property": "capture of carriers at a defect's level", "host": "β-Si₃N₄", "formula": "Si3N4", "space_group": "P6_3/m", "defect": "P on a site of Si next to P on a site of Si", "symbol": "P_Si–P_Si", "level": "(0/-1)", "series": ["Capture at the levels of P_Si–P_Si in β-Si₃N₄", "Capture at the (0/-1) level of P_Si in β-Si₃N₄, alone and with a neighbouring defect"], "method": "Every value is calculated by DFT, and not measured, in our plane-wave PAW DFT code. Each is under its method's name: the screened hybrid HSE06; DD-r²SCAN, which is r²SCAN with a share of 1/ε∞ = 0.248 of unscreened exact exchange; the middle-range hybrid HISS; or plain r²SCAN, whose gap is too narrow. The cell has 168 sites, on r²SCAN's lattice, with one mean-value k-point and smooth cutoffs centred on 480 eV (HSE06 and HISS) and 510 eV (DD-r²SCAN and r²SCAN). Each charge's start came from a search of many sites, shapes and spins in r²SCAN and HSE06, on an earlier build. HSE06 relaxed those starts. To find two states that a downhill path joins, one charge's structure is then given the other charge and relaxed. Each method relaxed both states at those spins, and followed each along the line through the minima, with closed shells kept unpolarised. Lower electronic states were searched for at both minima's structures, and not at the other points. The points take a looser SCF tolerance than the default, which moved a test's energy by under 0.2 meV. Where the carrier leaves its orbital on the defect, the difference of the two curves is extended as a straight line. Levels have Kumagai and Oba's correction (Phys. Rev. B 89, 195205), and count from that method's own band edges. The ions beyond the cell are added, as a second vibration that a point charge displaces, to the relaxation energies, Huang–Rhys factors, light, barriers and cross-sections. Cross-sections follow Alkauskas, Yan and Van de Walle (Phys. Rev. B 90, 075202), on each method's anharmonic curves. All take HSE06's electron–phonon coupling with the bands within 26 meV of the edge, uncorrected for the cell's charge, and a point charge's Sommerfeld factor at HSE06's harmonic mean mass. That analysis is by our own code. There is no spin–orbit coupling, dispersion term, vibrational entropy or narrowing of the gap by vibrations.", "lab_check": {"result": "This kind missed most of the marks that were set before it was compared with measurements. Only its levels passed. The figures are HSE06's, mostly for Si, Ge and GaN, and no gate oxide or silicon nitride was checked.", "levels": "Passed in HSE06 and DD-r²SCAN, and missed in the other two. 55 of 57 were found, and missed by 0.13 eV on average (10% of the gap), and by up to 0.67. DD-r²SCAN's missed by 0.13, HISS's by 0.18 and r²SCAN's by 0.28. Differences within a host missed by 0.14 eV, which is 90% of their mean size, though those over 0.2 eV had the right sign in 93% of pairs. The only three in oxides (Ga₂O₃ and ZnO) were all about 0.4 eV too shallow (34 to 71% of their depth). HSE06's gaps of GaN and AlN are 8% too narrow, and the other hybrids' 5 to 16% too wide. Oxides' gaps may be further off.", "relaxation_energies": "Missed. 20 were too large by 0.17 eV on average (53% of the measured mean), as an offset and not a factor, and the other hybrids' were larger still. In GaN about 0.07 eV of that comes from how the measured ones are defined. Changes within a host were good to 28%, and those over 0.1 eV had the right sign in 96% of pairs. Ten phonon energies were 37% too low, largely as they leave out the ions beyond the cell.", "light": "Missed. All 16 energies were too low, by 0.45 eV on average (17%; DD-r²SCAN's missed by 12% and HISS's by 11%) and by up to 1.3 in ZnO, though changes over 0.2 eV within a host all had the right sign. Ten widths in GaN were within 11% on average, but their order was unreliable.", "cross_sections": "Missed badly. 30 of 44 got a value. The 16 that release under three times their relaxation energy were off by a median factor of 10, and by up to 10⁵. The other 14 were off by a median factor of about 6,000, and by up to 10¹⁰ or more, nearly all too low, as were all 7 at attractive centres.", "barriers": "Missed. The cross-sections' own had a value for only 11, which missed by 0.02 eV on average, or as much as their size. Of the 16 classical barriers on the curves, 8 were under 0.1 eV, and the rest were 0.12 to 2.3 eV. So a high barrier or a small cross-section here doesn't show that the real capture is slow."}, "known_error": "A random sample, of 69 levels of 25 defects, was repeated in HSE06 in a cell about twice as large, at one k-point. In gaps over 2 eV the levels moved by 0.3% of the gap on average, the relaxation energies by 1.5% of their mean and the barriers by 5% of theirs. In narrower gaps those were 1.3%, 7% and 27%, the last mostly in a few cases. Cross-sections typically moved under twofold, but at worst by over 10⁵ (in Ge). By the later, fuller set of those repeats, about one in nine distances between the minima, and one in seven Huang–Rhys factors, moved by 10% or more. Searching 26 crossings in all coordinates changed their barriers by about 20% of their mean, and lowered 5 by over 0.1 eV. In a small cell, VASP's HSE06 repeated 172 sums of the two relaxation energies to 0.3% of their mean in the wider gaps, and to 0.5% in the narrower. In one more it ended in another electronic state, and was 55% higher. A barrier that rests on an extended curve is rough. Searching 61 defects again, with three times the random moves, found a lower state at 7 of their 183 stable charges (4%).", "definitions": "Q is the mass-weighted distance along the straight line from the higher charge's minimum (x = 0) to the lower's (x = 1). A charge's relaxation energy is its energy at the other's structure above its own minimum. Its phonon energy is from the cell's curvature along Q about that minimum, and its Huang–Rhys factor counts the phonons in its relaxation. A barrier on the curves is the least classical energy at which the two states meet, with the carrier at its band's edge. Tunnelling or a crossing off the line can make a real activation energy far lower, and a repulsive centre's field adds to it. Marcus's is (released − λ)²/4λ, for the mean relaxation energy λ, where the two are within twofold. A capture is inverted if it releases more than the final charge's relaxation energy. Light's energies are vertical ones, between the level and that band's edge. They're given where they lie in the gap and both charges keep the carrier on the defect, and don't show that it glows. A width is at half height, for a Gaussian. It takes one vibration along the line for all those in the cell, and so is narrower than they would give wherever soft and stiff ones both take part. A cross-section is for direct capture by many phonons alone, into one final structure, and is the coefficient over √(3kT/m), with the density-of-states mass. It leaves out capture through excited or hydrogen-like states, other vibrations, Auger capture and light, so a real one can be far larger. The carrier is taken to be in its band, though many oxides trap holes by themselves. A host's atom between the sites, with an empty site beside it, has sometimes just swung aside by about 1 Å, with its bonds whole. A small v is a vacancy.", "notes_with_values_in_HSE06_unless_they_name_another_method": ["Some of these results are doubtful; see the notes after them."], "band_gap_eV": {"HSE06": 5.77, "DD-r²SCAN": 6.95, "HISS": 6.62, "r²SCAN": 4.99}, "level_above_valence_band_eV": {"HSE06": 4.86, "DD-r²SCAN": 5.36, "HISS": 5.44, "r²SCAN": 4.12}, "distance_between_the_minima_u½Å": {"HSE06": 2.82, "DD-r²SCAN": 2.94, "HISS": 3.01, "r²SCAN": 2.78}, "longest_move_of_an_atom_Å": {"HSE06": 0.42, "DD-r²SCAN": 0.43, "HISS": 0.44, "r²SCAN": 0.42}, "part_of_each_relaxation_energy_from_ions_beyond_the_cell_eV": 0.21, "states": [{"charge": 0, "net_spin_μB": 0, "structure_in_HSE06": "One P lies between the sites, with 3 N at 1.72 to 1.77 Å. One P lies on a 4-fold site of Si, with 4 N at 1.54 to 1.69 Å. A 4-fold site of Si is empty, 1.41 Å from the P and 2.96 Å from the P. Those two atoms are 4.31 Å apart.", "relaxation_energy_eV": {"HSE06": 2.11, "DD-r²SCAN": 2.23, "HISS": 2.36, "r²SCAN": 1.98}, "phonon_energy_meV": {"HSE06": 69, "DD-r²SCAN": 70, "HISS": 72, "r²SCAN": 67}, "Huang_Rhys_factor": {"HSE06": 29.0, "DD-r²SCAN": 30.0, "HISS": 31.0, "r²SCAN": 28.0}}, {"charge": -1, "net_spin_μB": 1, "structure_in_HSE06": "One P lies between the sites, with 2 N at 1.73 to 1.76 Å. One P lies on a 4-fold site of Si, with 4 N at 1.53 to 1.70 Å. A 4-fold site of Si is empty, 1.67 Å from the P and 2.96 Å from the P. Those two atoms are 4.57 Å apart.", "relaxation_is_a_rough_one_from_an_extended_curve_in": "HSE06, DD-r²SCAN, HISS and r²SCAN", "relaxation_energy_eV": {"HSE06": 1.56, "DD-r²SCAN": 1.81, "HISS": 1.84, "r²SCAN": 1.53}, "phonon_energy_meV": {"HSE06": 37, "DD-r²SCAN": 37, "HISS": 37, "r²SCAN": 37}, "Huang_Rhys_factor": {"HSE06": 38.0, "DD-r²SCAN": 44.0, "HISS": 45.0, "r²SCAN": 37.0}}], "electron_capture": {"reaction": "P_Si–P_Si(0) + e⁻ → P_Si–P_Si(-1)", "centre": "neutral", "energy_released_eV": {"HSE06": 0.91, "DD-r²SCAN": 1.59, "HISS": 1.19, "r²SCAN": 0.87}, "barrier_rests_on_an_extended_curve_in": "HSE06, DD-r²SCAN, HISS and r²SCAN", "barrier_on_the_curves_eV": {"DD-r²SCAN": 0.01}, "Marcus's_barrier_eV": {"HSE06": 0.12, "DD-r²SCAN": 0.02, "HISS": 0.1, "r²SCAN": 0.11}, "absorbed_light_that_frees_the_carrier_eV": {"HSE06": 3.02, "DD-r²SCAN": 3.82, "HISS": 3.55, "r²SCAN": 2.85}, "direct_multiphonon_cross_section_at_300_K_cm²": {"HSE06": 1.7e-16, "DD-r²SCAN": 3.5e-15, "HISS": 2.9e-16, "r²SCAN": 1.4e-16}, "its_range_among_the_hybrids_in_decades": 1.3, "in_HSE06": {"coupling_eV_per_u½Å": 0.018, "coupling_taken_at": "P_Si–P_Si(-1)", "Sommerfeld_factor_at_300_K": 1.0, "coefficient_at_300_K_cm³_per_s": 2.4e-09, "cross_section_cm²": {"150 K": 1.5e-16, "450 K": 2.4e-16}, "its_activation_energy_near_300_K_eV": 0.02}}, "hole_capture": {"reaction": "P_Si–P_Si(-1) + h⁺ → P_Si–P_Si(0)", "centre": "attractive", "energy_released_eV": {"HSE06": 4.86, "DD-r²SCAN": 5.36, "HISS": 5.44, "r²SCAN": 4.12}, "barrier_on_the_curves_eV": {"DD-r²SCAN": "not found, as too few points count", "HISS": "over 2.5"}, "Marcus's_barrier_eV": {"HSE06": 1.25, "DD-r²SCAN": 1.39, "HISS": 1.32, "r²SCAN": 0.8}, "emitted_light_eV": {"HSE06": 2.75, "DD-r²SCAN": 3.13, "HISS": 3.07, "r²SCAN": 2.14}, "its_width_at_0_K_eV": {"HSE06": 0.66, "DD-r²SCAN": 0.67, "HISS": 0.67, "r²SCAN": 0.64}, "doubts_on_the_cross_section": "An attractive centre often captures much faster through its hydrogen-like states.", "direct_multiphonon_cross_section_at_300_K_cm²": {"HSE06": "under 1e-24", "HISS": "under 1e-24", "r²SCAN": 3.5e-22}, "in_HSE06": {"coupling_eV_per_u½Å": 0.027, "coupling_taken_at": "P_Si–P_Si(-1)", "Sommerfeld_factor_at_300_K": 21.0}}, "agreement_between_methods": {"the_level_lies": {"in the gap's upper half": "HSE06, DD-r²SCAN, HISS and r²SCAN"}, "the_lower_barrier_on_the_curves_is": {"the electron's": "HSE06, HISS and r²SCAN"}, "the_electron's_capture_is": {"not inverted": "HSE06, DD-r²SCAN, HISS and r²SCAN"}, "the_hole's_capture_is": {"inverted": "HSE06, DD-r²SCAN, HISS and r²SCAN"}, "range_of_λ_among_the_hybrids_as_percent_of_its_mean": 14}, "atoms_in_HSE06": {"orbital_that_takes_the_carrier": "By Löwdin's projections at x = 0.5 and one k-point, which can make like atoms differ, it has 52% on P1 (mostly p) and 14% on N7 (mostly p), and 3% on the half of the atoms that is furthest from the defect.", "bonds_and_near_distances_that_change_most_Å_from_0_to_-1": ["N7–P1 1.766 → 2.459", "Si2–N7 1.745 → 1.640", "Si1–N7 1.744 → 1.643", "N8–Si1 1.742 → 1.776", "Si4–N11 1.746 → 1.713", "Si2–N10 1.733 → 1.764"], "columns": "atom | place at x = 0, in Å from the defect's middle | move to x = 1, in Å | moments at x = 0 and 1, in μB | Bader charges likewise", "nearest_atoms": ["P1 | 1.39 1.29 0.00 | 0.11 0.24 0.32 | 0.00 0.50 | 2.06 1.34", "P2 | -1.60 -1.82 0.00 | 0.01 0.00 -0.01 | 0.00 0.00 | 3.58 3.58", "N1 | -1.50 -0.28 0.00 | -0.01 0.00 0.01 | 0.00 0.00 | -2.22 -2.22", "N2 | -0.08 -2.57 0.00 | -0.01 -0.01 0.00 | 0.00 0.00 | -2.32 -2.32", "N3 | -2.36 -2.41 -1.40 | 0.00 0.00 -0.01 | 0.00 0.00 | -2.32 -2.32", "N4 | -2.36 -2.41 1.40 | 0.00 0.00 0.00 | 0.00 0.00 | -2.32 -2.32", "N5 | -0.01 2.28 0.00 | 0.00 0.04 0.04 | 0.00 0.06 | -2.30 -2.33", "N6 | 1.19 0.23 1.40 | 0.00 -0.01 0.06 | 0.00 0.06 | -2.27 -2.27", "N7 | 1.19 0.23 -1.40 | -0.08 -0.24 -0.15 | 0.00 0.09 | -2.27 -2.23", "N8 | 3.52 -0.23 0.00 | -0.01 -0.01 -0.01 | 0.00 0.01 | -2.37 -2.38", "Si1 | 2.68 -0.66 -1.47 | -0.07 0.01 -0.02 | 0.00 0.02 | 3.18 3.18", "Si2 | 0.23 0.56 -2.82 | 0.02 -0.06 -0.03 | 0.00 0.02 | 3.18 3.19", "Si3 | -0.04 3.25 1.45 | 0.01 0.02 0.02 | 0.00 0.06 | 3.19 3.18", "N9 | 1.39 4.24 1.45 | -0.04 0.09 0.02 | 0.00 0.03 | -2.39 -2.40", "N10 | 0.01 2.28 -2.89 | 0.01 -0.03 -0.01 | 0.00 0.00 | -2.39 -2.39", "N11 | 1.05 0.10 -4.31 | -0.01 0.00 -0.07 | 0.00 0.00 | -2.38 -2.40", "Si4 | 0.21 0.53 -5.78 | 0.00 0.00 -0.04 | 0.00 0.00 | 3.18 3.19"]}, "curves_in_HSE06": {"columns": "x | Q in u½Å | the cell's energy in eV above its own minimum, of P_Si–P_Si(0) | of P_Si–P_Si(-1). Brackets mark a point that the curve leaves out, as one charge's electrons are changing their state there or before it, and a dash one that wasn't obtained.", "points": ["-0.55 | -1.55 | 2.671 | –", "-0.44 | -1.24 | 1.458 | –", "-0.32 | -0.89 | 0.636 | –", "-0.22 | -0.62 | 0.266 | (1.413)", "0.00 | 0.00 | 0.000 | (1.127)", "0.25 | 0.70 | 0.207 | 0.742", "0.50 | 1.41 | 0.665 | 0.340", "0.75 | 2.11 | 1.247 | 0.084", "1.00 | 2.82 | 1.900 | 0.000", "1.32 | 3.72 | 2.808 | 0.129", "1.70 | 4.79 | 3.954 | 0.582", "2.10 | 5.92 | 5.271 | 1.388", "2.53 | 7.13 | (6.809) | 2.588"]}, "host_crystal": {"primitive_cell_Å": ["0.0000 0.0000 -2.9061", "3.8027 -6.5865 0.0000", "-7.6055 0.0000 0.0000"], "supercell_matrix": [[0, 2, 1], [0, 1, -1], [-4, -1, 0]], "nearest_image_Å": 13.2, "means_over_directions_in_r²SCAN": {"optical_permittivity": 4.02, "static_permittivity": 7.75, "mean_longitudinal_optical_phonon_meV": 130}, "masses_of_one_band_and_valley_in_HSE06": {"electron": {"density_of_states": 0.71, "harmonic_mean": 0.47}, "hole": {"density_of_states": 1.0, "harmonic_mean": 0.96}}}, "notes_on_the_results": {"notes_with_values_in_HSE06_unless_they_name_another_method": ["In P_Si–P_Si(0), P has left its site.", "In P_Si–P_Si(-1), P has left its site.", "P_Si–P_Si(-1) is never the lowest charge (a negative U), by at least 0.29 eV: 0 and -2 are equal at 4.57 eV from the valence band's edge."]}, "run_times": ["HSE06 relaxation and search for lower electronic states in our DFT code, 3 runs (168 atoms): 18 to 22 s each on one H100.", "HSE06 in our DFT code: both charges' relaxations, the points of both curves, and the searches for lower electronic states (168 atoms): 160 s on one H100.", "HSE06 relaxation of the perfect supercell, and band edges in the primitive cell, in our DFT code (168 atoms): 27 s on one H200.", "HSE06 electron–phonon couplings with the band edges in our DFT code (168 atoms): 96 s on one H100.", "DD-r²SCAN in our DFT code: both charges' relaxations, the points of both curves, and the searches for lower electronic states (168 atoms): 156 s on one H100.", "DD-r²SCAN relaxation of the perfect supercell, and band edges in the primitive cell, in our DFT code (168 atoms): 17 s on one H200.", "HISS in our DFT code: both charges' relaxations, the points of both curves, and the searches for lower electronic states (168 atoms): 224 s on one H100.", "HISS relaxation of the perfect supercell, and band edges in the primitive cell, in our DFT code (168 atoms): 37 s on one H200.", "r²SCAN in our DFT code: both charges' relaxations, the points of both curves, and the searches for lower electronic states (168 atoms): 610 s on 32 vCPUs (AMD EPYC 9755).", "r²SCAN relaxation of the perfect supercell, and band edges in the primitive cell, in our DFT code (168 atoms): 12 s on 32 vCPUs (AMD EPYC)."]}